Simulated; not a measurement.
{"formula": "Ti2FeCoRh2Al2", "space_group": "P-4m2", "property": "magnetic moments under pressure", "method": {"name": "r²SCAN, from cells of slightly less and more volume with the shape and atoms relaxed, at 0 K", "program": "dft", "known_error": "In our tests of r²SCAN on three strongly magnetic metals, the net moment's fall with pressure was within 12% of the measured one in two of them, but three times too small in YFe₂, and in 29 crystals whose d ln m/d ln V was 1 or more, another meta-GGA found no magnetic order in half, and typically differed by a factor of two in the rest."}, "notes": ["The remaining notes are on the crystal's structure and ground state.", "r²SCAN can give a metal moments that are too large, or that the real one lacks, and can choose the wrong order."], "structure": {"cell": {"a": 4.204, "c": 5.951}, "sites": [["Ti", "2g", 0, 0.5, 0.2481], ["Fe", "1a", 0, 0, 0], ["Co", "1c", 0.5, 0.5, 0.5], ["Rh", "1b", 0.5, 0.5, 0], ["Rh", "1d", 0, 0, 0.5], ["Al", "2g", 0, 0.5, 0.7492]], "relaxed_in": "r²SCAN", "starting_structure": "a calculated one from the Open Quantum Materials Database"}, "values": {"log_moment_slope_with_log_volume": 1.41, "hydrostatic_bulk_modulus_GPa": 201}, "ground_state": {"method": "r²SCAN", "program": "dft", "energy_above_hull_meV_per_atom": 0, "magnetic_order": "antiferromagnetic"}, "notes_on_the_results": {"notes": ["With 2% less and more volume (steps of 0.02 in ln V), and the shape and atoms relaxed, in the same magnetic order, the pressure changes by +4.20 and −3.85 GPa, which is a bulk modulus of 201 GPa. Each 1% of volume changes a by 0.33% and c by 0.34%.", "The integral of the spin density's size, which is 0.23 μB per atom, changes by −2.83% when squeezed and by +2.83% when stretched, so d ln m/d ln V is 1.41."]}, "run_times": {"this_property": ["r²SCAN relaxation in a fixed cell, 5 runs (16 atoms, 432 k-points, spin-polarised): from 30 s (1 step) to 64 s (3 steps) on 16 vCPUs (AMD EPYC), summing to 3.4 min."]}}